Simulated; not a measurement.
{"formula": "Ni2CuZn9", "space_group": "P-1", "property": "optical response and colour of a metal", "method": {"name": "r²SCAN", "program": "dft", "known_error": "In our tests on 21 metals, its reflectance near 633 nm missed the measured one by 4 percentage points in the median, but by 19 to 28 in copper, TiN and AuAl₂, and in an earlier test by 38 in VN."}, "notes": ["The spectrum is that of independent particles, without local fields or spin–orbit coupling. The free electrons' damping isn't calculated, but taken as 0.1 eV. The transitions between bands are smeared by 0.1 eV, and their lifetimes, which would smooth peaks and dips, are left out.", "A reflectance is a flat surface's at normal incidence, and the colour is that of its mirror reflection in daylight. They and ε are means over polarisations. The film is free-standing and has that mean ε, and the sunlight is AM1.5G. The sphere is far smaller than the wavelength, and a value for a range is a mean over photon energy. The dip is the lowest clear local minimum from 390 to 750 nm, and its place is only rough.", "The lowest plasmon is taken as the first energy at which ε₁ rises through zero with an ε₂ under 2, or under 5 if that zero is sharp. The strongest peak of energy loss can lie far higher. Over 8 eV ε₁ often grazes zero, so the plasmon can be many eV wide, and another zero could have counted. Its energy hasn't been tested against measurement."], "caution": "The crystal's structure or ground state is in some doubt; see the notes after the results.", "values": {"unscreened_plasma_energy_of_free_electrons_eV": 6.22, "least_unscreened_plasma_energy_over_polarisations_eV": 5.89, "polarisation_of_plasmon_and_onset": "in the direction in which the crystal conducts best", "lowest_plasmon_eV": 12.97, "interband_onset_eV": null, "reflectance_percent": {"450 nm": 63, "550 nm": 59, "633 nm": 54, "650 nm": 54}, "permittivity_at_633_nm": {"ε1": 0.45, "ε2": 21}, "dip_in_reflectance": {"wavelength_nm": 660, "reflectance_percent": 54}, "interband_ε2": {"0.5 eV": 122, "0.75 eV": 54, "1 eV": 27, "1.25 eV": 16, "1.5 eV": 14, "2 eV": 22, "3 eV": 15, "5 eV": 6.1}, "colour_CIELAB": {"L*": 81, "a*": -3, "b*": -4, "C*": 5}, "sunlight_absorbed_by_an_opaque_piece_percent": 31, "daylight_through_a_10_nm_film_percent": 17, "width_of_hyperbolic_range_eV": 0.0, "absorption_of_a_small_sphere_in_water_um2_per_um3": {"400 to 700 nm": 13, "700 to 1350 nm": 5.1}, "mean_interband_ε2_from_800_to_2500_nm": 38}, "structure": {"cell": {"a": 4.914, "b": 4.889, "c": 6.591, "alpha": 82.21, "beta": 82.48, "gamma": 94.72}, "sites": [["Ni", "2i", 0.2568, 0.8989, 0.5792], ["Cu", "1a", 0, 0, 0], ["Zn", "1h", 0.5, 0.5, 0.5], ["Zn", "2i", -0.0064, 0.6866, 0.3363], ["Zn", "2i", 0.2244, 0.2365, 0.2654], ["Zn", "2i", 0.2598, 0.5948, 0.9157], ["Zn", "2i", 0.487, 0.1507, 0.8215]], "relaxed_in": "r²SCAN", "starting_structure": "a calculated one from the Alexandria database"}, "ground_state": {"method": "r²SCAN", "program": "dft", "energy_above_hull_meV_per_atom": 76, "magnetic_order": "none"}, "notes_on_the_results": {"notes": ["The free electrons' plasma energy is 6.22 eV (6.8 at 32° from c, 6.0 at 34° from b and 5.9 at 30° from a). The plasmon is given for light polarised in the direction in which the crystal conducts best. That polarisation's ε₁ first rises through zero at 1.86 eV, but with an ε₂ of 17 that is too damped to count as a plasmon. The lowest zero that is sharp, or has little loss, is the plasmon at 12.97 eV.", "Up to 8 eV, the mean ε₂ of the transitions between bands has a local peak of 25 at 2.3 eV. For light polarised in the direction in which the crystal conducts best, the ε₂ of the transitions between bands is already over 1 at 0.3 eV, the lowest energy that is looked at, so no onset is given. A clear window, in which it stays under 1 just above the plasmon, is looked for only where the plasmon lies under 5 eV.", "At 633 nm, by axis, ε is −2.1 + 21i at 23° from b, 1.5 + 23i at 42° from c and 1.9 + 20i at 40° from a. Depending on the polarisation, the reflectance runs from 51 to 57%, a contrast of 6 points.", "Between 0.5 and 5 eV, a small sphere of it in water absorbs with its most prominent peak at 1.74 eV, where its cross-section for each volume is 11 μm² per μm³ and ε is −3.8 + 14i for the polarisation that absorbs most. By 5 eV that cross-section has risen further, to 68. The sphere's plasmon needs ε₁ near −3.5 and a small ε₂.", "From 1.68 eV to 2.21 eV, ε₁ is negative for one polarisation and positive for another. But to count as hyperbolic it has to be larger in size than ε₂ in both, and no such range is 0.05 eV wide. Within that stretch it comes nearest at 1.96 eV, where ε is −2.1 + 21i at 23° from b and 1.9 + 20i at 41° from a.", "The remaining notes are on the crystal's structure and ground state.", "The crystal's relaxation moved far from the starting structure."]}, "run_times": {"this_property": ["r²SCAN single point with independent-particle optics (12 atoms, 420 k-points, 210-point k-mesh for the optics, 143 bands, k·p interpolation between the k-points): 79 s on 16 vCPUs (AMD EPYC)."]}}